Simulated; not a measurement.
{"formula": "Ba5InI4", "space_group": "I4/m", "property": "orbital make-up of the electronic states", "method": {"name": "r²SCAN+rVV10, with Löwdin's projections of the states", "program": "our DFT code", "known_error": "In our tests on 61 crystals, our DFT code and VASP agreed within 0.05 eV on a centre and 1 point on a share nine times in ten, but another choice of orbitals often changes a share by 10 to 60% of itself, and typically moves a centre by 0.1 eV, or by 0.3 for an early metal's d and 0.7 for a metal's p."}, "notes": ["Our DFT code projects the states on free atoms' orbitals, made orthogonal by Löwdin's method, and our own script averages over energy, so counts and shares are approximate.", "A shell's centre is the mean energy of the middle 80% of its filled states, over all its element's atoms, and its marks are the means around their 10% and 90% points. Its count includes its share of the bonds, so a formally empty shell has one too.", "Energies are from the Fermi level, and states are counted down to −17 eV. A shell may have gaps between its marks, so its centre is a mean and needn't be a level. Weight in a distant band can pull a mark far out, and the centre too.", "Densities of states are of both spins, and are converged to about 5%, except beside narrow peaks and in dips. Those at the Fermi level are averaged over about 0.1 eV, so beside a steep edge they take in its tail.", "The rest of the states lies in shells that aren't named, such as most elements' outer s, or in no orbital, as between the atoms. Most metals' empty p shells aren't projected on, so their neighbours' counts and shares take in part of that weight.", "The empty d shell of Ba is projected on for the shares, and not for the counts.", "The d shell of Ba is wide enough to take in part of the neighbours' states, so its weight at the Fermi level can be too high.", "These states are calculated without spin–orbit coupling, which would split Ba 5p, I 5p and In 5p."], "values": {"filled_shells": {"Ba 5p": {"electrons_per_atom": 6.0, "centre_eV": -14.88, "lower_mark_eV": -15.4, "upper_mark_eV": -14.4}, "In 5s": {"electrons_per_atom": 1.6, "centre_eV": -4.6, "lower_mark_eV": -5.3, "upper_mark_eV": -4.5}, "In 5p": {"electrons_per_atom": 3.9, "centre_eV": -0.56, "lower_mark_eV": -2.5, "upper_mark_eV": -0.3}, "I 5p": {"electrons_per_atom": 5.7, "centre_eV": -5.39, "lower_mark_eV": -5.9, "upper_mark_eV": -5.0}}, "states_at_the_fermi_level_per_eV_per_atom": 0.33, "mean_states_per_eV_per_atom_in_ranges_from_the_fermi_level": {"−1.5 to 0 eV": 0.47, "−0.3 to 0 eV": 0.36, "0 to 0.3 eV": 0.42, "0 to 1.5 eV": 0.73}, "shares_at_the_fermi_level_percent": {"Ba 5d": 77, "In 5p": 11, "I 5p": 3, "the rest": 8}, "states_at_the_fermi_level_per_eV_per_atom_of_its_element": {"Ba 5d": 0.5, "In 5s": 0.002, "In 5p": 0.38, "I 5p": 0.028}}, "structure": {"cell": {"a": 11.176, "c": 7.011}, "sites": [["Ba", "2a", 0, 0, 0], ["Ba", "8h", 0.2144, 0.4001, 0], ["In", "2b", 0, 0, 0.5], ["I", "8h", 0.0937, 0.6921, 0]], "relaxed_in": "r²SCAN+rVV10", "starting_structure": "a calculated one from the Alexandria database"}, "ground_state": {"method": "r²SCAN+rVV10", "program": "our DFT code", "energy_above_hull_meV_per_atom": 0, "magnetic_order": "none"}, "notes_on_the_results": {"notes": ["Within 1.5 eV of the Fermi level the density of states, per eV and atom and averaged over about 0.1 eV, is highest (1.50) at −0.55 eV. It stays above half of that from −0.72 to −0.38 eV. Unaveraged, it is under 0.002, as in a gap or a very light band, from about −4.38 to −0.88 eV."]}, "run_times": {"this_property": ["Our DFT code, r²SCAN+rVV10 single point with density of states, 2 runs (10 atoms, 6×6×6 k-mesh, 11×11×11 k-mesh for the density of states): 1.7 min each on 16 vCPUs (Intel Xeon).", "Of these, the runs added for the analysis of the shells (methods run: r²SCAN+rVV10) used 28 vCPU-minutes.", "Of these, the runs added for the analysis of the Fermi level (methods run: r²SCAN+rVV10) used 27 vCPU-minutes.", "A calculation may also rest on runs that weren't added for it."]}}